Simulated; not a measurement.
{"subject": "2H-MoS₂ with Zr on 12.5% of the Mo sites (2.3×10²¹ cm⁻³)", "series": ["Dopants on 12.5% of the Mo sites of 2H-MoS₂ (2.3×10²¹ cm⁻³)", "Zr on Mo in 2H-MoS₂"], "host": {"name": "2H-MoS₂", "space_group": "P6_3/mmc", "conventional_vectors_ang": {"a": [3.173, 0.0, 0.0], "b": [-1.587, 2.748, 0.0], "c": [0.0, 0.0, 12.436]}, "about": "Its lattice was relaxed beforehand in our DFT code, with r²SCAN+rVV10. It's the bulk layered crystal, and not a monolayer. Where the cell has several layers, only one holds a dopant.", "conduction_edge_at": "0.53 of the way from Γ to K", "valence_edge_at": "Γ"}, "cell": {"about": "One neutral dopant in a periodic cell with the undoped lattice, so the dopants form an ordered array, all of them substitutional, with no pairs, clusters or compensating defects. It doesn't show whether so much can be dissolved, or how much of it would be active in a real sample. In particular, one neutral dopant can't form a negative DX centre by taking another's electron.", "formula": "Mo7S16Zr", "nearest_dopants_apart_ang": 6.3, "vectors_ang": [[3.173, -5.496, 0.0], [-3.173, -5.496, 0.0], [0.0, 0.0, -12.436]]}, "structure": {"method": "r²SCAN+rVV10 in VASP 6.6.1 (our patched build), on a k-mesh of 4×4×4, shifted off Γ, with our own optimiser. PBEsol first relaxed 6 starts with no symmetry in a cell of 72 atoms: the dopant on its site, with its neighbours moved out or in, with a bond broken in either of two ways, and shaken. r²SCAN+rVV10 then relaxed the lowest few there, each with the symmetry that it nearly had, and the best once more with no symmetry and a bond stretched. The lowest, and up to three others that might be lower at this concentration, were then relaxed in this cell. A form with less symmetry is taken only if it's lower by about 0.03 eV. In r²SCAN+rVV10, a dopant whose valence differs from the replaced atom's began with a moment, and unless one is given lost it, or was lower without it. A hybrid's own relaxation, which wasn't run, might trap a carrier that this leaves free.", "site": "Mo site, beside 6 S", "point_group": "-6m2", "keeps_the_site's_symmetry": true, "dopant's_move_ang": 0.0, "bonds_ang": ["S 2.482", "S 2.482", "S 2.482", "S 2.482", "S 2.482", "S 2.482"], "the_replaced_atom's_bonds_ang": ["S 2.405", "S 2.405", "S 2.405", "S 2.405", "S 2.405", "S 2.405"], "atoms_near_the_dopant_ang": ["Zr 0.000 0.000 0.000", "S 0.000 1.896 1.603", "S 0.000 1.896 -1.603", "S -1.642 -0.948 1.603", "S -1.642 -0.948 -1.603", "S 1.642 -0.948 1.603", "S 1.642 -0.948 -1.603"]}, "lattice_strain": {"method": "r²SCAN+rVV10 in VASP 6.6.1 (our patched build): the doped cell's stress, less the undoped cell's and corrected for the plane waves' cutoff and the forces left on its atoms, over the host's stiffness. This is the strain that would free the cell, to first order, averaged over the dopant's orientations. It includes the free carriers' own effect. The bands below are at the undoped lattice, and the gap's further change is the undoped host's under this strain, in r²SCAN+rVV10.", "known_error": "Against measured lattices, for 17 dopants in Si, Ge, diamond, GaAs, GaSb and two oxides, the median error in the strain over the dopants' density was 0.25 Å³, or 9%, with every sign right, which passed our check. In those oxides, Nb's in SrTiO₃ was 1% too large, and Sn's in In₂O₃ 37% too small. It has no layered host.", "mean_linear_strain_percent": 0.583, "by_axis_percent": {"across c": 1.709, "along c": -1.669}, "linear_strain_over_the_dopants'_density_ang3": 2.53, "gap's_further_change_eV": -0.12}, "bands": {"method": "Each method is a self-consistent run in VASP 6.6.1 (our patched build) on the structure above, with a Gaussian smearing of 0.08 eV and no spin–orbit coupling. Our own script unfolds its orbitals by projecting them on the host's Bloch states. A doped cell's band edge is where most of the weight of the host's edge state has gone, so the dopant's own states may lie in the gap beyond it. Where the dopant splits degenerate states, an edge or valley is the mean of those that fold onto one k-point of the cell. Changes are from the same cell with no dopant, and an edge's own shift is against the mean potential at the cores of the host's atoms beyond the dopant's neighbours. A share on an atom is that of the weight within all the atoms' spheres. Carriers count as free where over half of their orbital (or 35%, if that gives a whole number of them) lies on the host's few states nearest the edge, or nearly all on its nearest dozen, and the edge itself holds some. Two filled orbitals that share one such state evenly count as one. The plane waves reach 330 eV, with the PAW files Mo_sv, S_GW and Zr_sv. The undoped host's Fermi surface for that many carriers comes from fine k-meshes of its primitive cell, in the same method, at 0 K, and gives the rigid bands' values. The unfolded band's shift and slope at 4 pairs of k-points then give the values with the dopant, and those with the same carriers in a uniform background in its place. Those points lie away from the array's Bragg planes, on HSE06's surface for the nearest of 0.5, 1, 2 or 3 carriers in the cell. An ordered array also slows an orbital just by mixing in the host's states that it folds nearby, as a random alloy wouldn't. So the slope is divided by that which the same mixture of up to 14 of the nearest would have in the rigid bands. The Fermi level and the edges keep the array's repulsion between those states, except among nearly level ones, whose mean is taken. The optical mass is ne²/ε₀ωp², with ωp unscreened, so a measured plasma edge lies lower by about √ε∞. It has no enhancement by phonons. None of these functionals has the carriers' dynamical screening, which narrows a real doped crystal's gap, and only the hybrid has part of their exchange.", "known_error": "The masses missed our check against measured plasma energies: for 10 pairs of host and dopant, HSE06's median error was 32%, and the meta-GGAs' 19 to 34%. In HSE06, Mo in In₂O₃ got no mass, and counts as a miss. P in Ge was within 1%, Sn in In₂O₃ about 10% too light, C in GaAs 45% too heavy, and Nb in SrTiO₃ 65% too light. Two labs' masses for Al in ZnO themselves differ by a factor of 1.8. The rise of the absorption edge, or of the Fermi level over the valence edge, missed our check: for 10 donors in oxides and GaN, HSE06's was always above the measured one, by a median of 0.24 eV, or 82%, and the meta-GGAs' by 0.23 to 0.29 eV. It had the right order in 39 of the 41 pairs of one lab's samples that differ by over 0.05 eV. The gap's narrowing by carriers missed our check: for Si in β-Ga₂O₃ and Zn in GaAs, HSE06 gave only about 12% of that inferred from measurements, and the meta-GGAs about 5%. Which of a dopant's carriers are bound, and its own levels, weren't checked against measurements, and one dopant in a cell can't be a mixture of charge states. Mo on 6.25% of In₂O₃'s In sites has no free electrons here in HSE06, though measured Mo-doped films have 2 to 5×10²⁰ cm⁻³. In our tests on F in ZnO and Al in Si, a cutoff of 620 eV with finer grids moved the meta-GGAs' change of gap, Fermi level and mass by at most 1%. For Al in 54 atoms of Si, a finer k-mesh moved HSE06's by 3%, 1% and under 1%. The array's shape matters. For 147 dopants in two shapes of cell, scaled to one concentration, r²SCAN's change of gap differed by a median of 0.012 eV (28% of it), and for one in ten by over 0.04 eV, or more than its own size. Between two shapes of cell, for 120 donors and acceptors in r²SCAN, the dopant's effect on the Fermi level differed by a median of 0.006 eV (2% of its depth), and for one in ten by over 0.04 eV (9%). Its effect on the mass differed by under 4% of the mass for nine in ten. ", "HSE06, a screened hybrid": {"k_mesh": "3×3×3, through Γ", "spin": "It was run without spin.", "outcome": "The dopant mixes so strongly with the host's valence band that its holes are neither clearly free nor clearly bound, so they are given no number, Fermi level or mass.", "undoped_gap_eV": 1.489, "conduction_edge": {"shift_eV": 0.12, "weight_kept_percent": 88, "on_the_dopant_percent": 1.0, "split_between": [{"shift_eV": 0.053, "weight_percent": 40}, {"shift_eV": 0.116, "weight_percent": 27}, {"shift_eV": 0.219, "weight_percent": 18}]}, "valence_edge": {"note": "It isn't well defined, since the dopant spreads its weight over levels that lie well apart.", "split_between": [{"shift_eV": -0.69, "weight_percent": 19}, {"shift_eV": 0.534, "weight_percent": 77}]}, "gap_between_the_cell's_filled_and_empty_bands_at_the_k_points_run_eV": 0.179, "next_valleys": [{"band": "conduction", "at": "K", "from_the_edge_when_undoped_eV": 0.002, "change_eV": null}]}, "r²SCAN, a meta-GGA": {"k_mesh": "6×6×6, shifted off Γ", "spin": "It was run without spin.", "outcome": "Each dopant gives 2 free holes to the host's valence band, or 4.6×10²¹ cm⁻³.", "undoped_gap_eV": 1.03, "gap_change_eV": -0.206, "conduction_edge": {"shift_eV": 0.116, "weight_kept_percent": 86, "on_the_dopant_percent": 0.9, "split_between": [{"shift_eV": 0.091, "weight_percent": 67}, {"shift_eV": 0.201, "weight_percent": 18}]}, "valence_edge": {"shift_eV": 0.322, "weight_kept_percent": 82, "on_the_dopant_percent": 7.1, "split_between": [{"shift_eV": -0.682, "weight_percent": 14}, {"shift_eV": 0.322, "weight_percent": 82}]}, "next_valleys": [{"band": "conduction", "at": "K", "from_the_edge_when_undoped_eV": 0.064, "change_eV": null}], "free_holes": {"undoped_in_a_uniform_background": {"gap_change_eV": 0.032, "fermi_level_below_the_valence_edge_eV": 0.872, "optical_mass_in_electron_masses": 1.11, "unscreened_plasma_energy_eV": 2.39}, "undoped_with_rigid_bands": {"fermi_level_below_the_valence_edge_eV": 0.88, "optical_mass_in_electron_masses": 1.08, "optical_mass_by_axis": {"across c": 0.928, "along c": 1.63}, "unscreened_plasma_energy_eV": 2.42, "states_at_the_fermi_level_per_eV_cm3": 1.8e+22}, "rigid_bands'_change_with_spin_orbit_coupling": {"fermi_level's_depth_eV": 0.0, "optical_mass_percent": 3}}, "notes": ["We couldn't follow the unfolded band at the sampled k-points, where the dopant mixes strongly with it or another band crosses it, so it's given no Fermi level or mass."]}, "TASK, a meta-GGA made for band gaps": {"k_mesh": "6×6×6, shifted off Γ", "spin": "It was run without spin.", "outcome": "Each dopant gives 2 free holes to the host's valence band, or 4.6×10²¹ cm⁻³.", "undoped_gap_eV": 1.225, "gap_change_eV": -0.262, "conduction_edge": {"shift_eV": 0.099, "weight_kept_percent": 84, "on_the_dopant_percent": 0.6, "split_between": [{"shift_eV": 0.062, "weight_percent": 42}, {"shift_eV": 0.102, "weight_percent": 23}, {"shift_eV": 0.174, "weight_percent": 18}]}, "valence_edge": {"shift_eV": 0.361, "weight_kept_percent": 80, "on_the_dopant_percent": 7.3, "split_between": [{"shift_eV": -0.667, "weight_percent": 16}, {"shift_eV": 0.361, "weight_percent": 80}]}, "next_valleys": [{"band": "conduction", "at": "K", "from_the_edge_when_undoped_eV": -0.072, "change_eV": null}], "free_holes": {"undoped_in_a_uniform_background": {"gap_change_eV": 0.024, "fermi_level_below_the_valence_edge_eV": 0.913, "optical_mass_in_electron_masses": 1.07, "unscreened_plasma_energy_eV": 2.44}, "undoped_with_rigid_bands": {"fermi_level_below_the_valence_edge_eV": 0.917, "optical_mass_in_electron_masses": 1.06, "optical_mass_by_axis": {"across c": 0.888, "along c": 1.71}, "unscreened_plasma_energy_eV": 2.45, "states_at_the_fermi_level_per_eV_cm3": 1.7e+22}}, "notes": ["We couldn't follow the unfolded band at the sampled k-points, where the dopant mixes strongly with it or another band crosses it, so it's given no Fermi level or mass.", "In this method the undoped conduction band has another state 0.07 eV further into the gap than the edge that is followed, and so a narrower gap than is given."]}, "LAK, a meta-GGA made for gaps and bonding": {"k_mesh": "6×6×6, shifted off Γ", "spin": "It was run without spin.", "outcome": "Each dopant gives 2 free holes to the host's valence band, or 4.6×10²¹ cm⁻³.", "undoped_gap_eV": 1.08, "gap_change_eV": -0.22, "conduction_edge": {"shift_eV": 0.117, "weight_kept_percent": 86, "on_the_dopant_percent": 0.9, "split_between": [{"shift_eV": 0.09, "weight_percent": 66}, {"shift_eV": 0.2, "weight_percent": 19}]}, "valence_edge": {"shift_eV": 0.337, "weight_kept_percent": 81, "on_the_dopant_percent": 7.1, "split_between": [{"shift_eV": -0.668, "weight_percent": 15}, {"shift_eV": 0.337, "weight_percent": 81}]}, "next_valleys": [{"band": "conduction", "at": "K", "from_the_edge_when_undoped_eV": 0.039, "change_eV": null}], "free_holes": {"undoped_in_a_uniform_background": {"gap_change_eV": 0.013, "fermi_level_below_the_valence_edge_eV": 0.898, "optical_mass_in_electron_masses": 1.11, "unscreened_plasma_energy_eV": 2.4}, "undoped_with_rigid_bands": {"fermi_level_below_the_valence_edge_eV": 0.895, "optical_mass_in_electron_masses": 1.09, "optical_mass_by_axis": {"across c": 0.935, "along c": 1.6}, "unscreened_plasma_energy_eV": 2.42, "states_at_the_fermi_level_per_eV_cm3": 1.8e+22}}, "notes": ["We couldn't follow the unfolded band at the sampled k-points, where the dopant mixes strongly with it or another band crosses it, so it's given no Fermi level or mass."]}, "agreement": "The methods that give one agree on the number of free carriers. At the undoped lattice the gap narrows in r²SCAN, TASK and LAK."}, "run_times": ["PBEsol relaxation of a doped cell in VASP, 6 runs (72 atoms): 435 to 981 s each on 16 vCPUs (AMD EPYC, Intel Xeon).", "r²SCAN+rVV10 relaxation of a doped cell in VASP, 2 runs (72 atoms): 1,055 to 2,025 s each on 32 vCPUs (AMD EPYC).", "r²SCAN+rVV10 relaxation of a doped cell in VASP (24 atoms): 671 s on 16 vCPUs (AMD EPYC).", "r²SCAN bands of the doped cell in VASP (24 atoms): 260 s on 16 vCPUs (AMD EPYC).", "r²SCAN+rVV10 stress of the doped cell in VASP (24 atoms): 619 s on 8 vCPUs (AMD EPYC).", "r²SCAN+rVV10 stress of the undoped cell in VASP (24 atoms): 735 s on 8 vCPUs (AMD EPYC).", "r²SCAN bands of the undoped cell in VASP (24 atoms): 299 s on 16 vCPUs (AMD EPYC).", "r²SCAN bands of the undoped cell with carriers in a uniform background in VASP (24 atoms): 312 s on 16 vCPUs (AMD EPYC).", "TASK bands of the doped cell in VASP (24 atoms): 234 s on 16 vCPUs (AMD EPYC).", "TASK bands of the undoped cell in VASP (24 atoms): 255 s on 16 vCPUs (AMD EPYC).", "TASK bands of the undoped cell with carriers in a uniform background in VASP (24 atoms): 281 s on 16 vCPUs (AMD EPYC).", "LAK bands of the doped cell in VASP (24 atoms): 435 s on 16 vCPUs (AMD EPYC).", "LAK bands of the undoped cell in VASP (24 atoms): 257 s on 16 vCPUs (AMD EPYC).", "LAK bands of the undoped cell with carriers in a uniform background in VASP (24 atoms): 234 s on 16 vCPUs (Intel Xeon).", "HSE06 bands of the doped cell in VASP (24 atoms): 2,244 s on 32 vCPUs (Intel Xeon).", "HSE06 bands of the undoped cell in VASP (24 atoms): 2,425 s on 32 vCPUs (AMD EPYC).", "HSE06 bands of the undoped cell with carriers in a uniform background in VASP (24 atoms): 3,107 s on 32 vCPUs (AMD EPYC)."]}